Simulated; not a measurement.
{"formula": "Na2Cu4S3", "space_group": "C2/m", "property": "point defect", "of": {"defect": "Zn on Cu's site", "site": ["Cu", "4i", 0.0896, 0, 0.0079]}, "method": {"name": "r²SCAN supercell at one k-point, searched from several starting structures in PBEsol, corrected for its size, and set against HSE06's band edges", "program": "VASP 6.6.1, with our DFT code for the band edges and the permittivity, and pydefect 0.10.1 for the correction"}, "notes": ["Only the nearest neighbours are listed, so longer bonds may be left out.", "The remaining notes are on the crystal's structure and ground state.", "r²SCAN puts Cu's and Ag's filled d levels too high, so such a compound's gap is typically 0.6 to 1.1 eV too narrow, and can close."], "caution": "Some of these results are doubtful; see the notes after them.", "structure": {"cell": {"a": 15.959, "b": 3.798, "c": 10.198, "beta": 107.92}, "sites": [["Na", "4i", 0.1688, 0, 0.3423], ["Na", "4i", 0.3122, 0, 0.1573], ["Cu", "4i", 0.0896, 0, 0.0079], ["Cu", "4i", 0.0863, 0, 0.5869], ["Cu", "4i", 0.475, 0, 0.8676], ["Cu", "4i", 0.4843, 0, 0.6178], ["S", "4i", 0.0282, 0, 0.7722], ["S", "4i", 0.3355, 0, 0.8859], ["S", "4i", 0.3509, 0, 0.4554]], "relaxed_in": "r²SCAN", "starting_structure": "a measured one from the Crystallography Open Database"}, "values": {"host_band_gap_eV": 0.78, "stable_charges": [1, -1], "further_charges_may_be_stable": true, "transition_levels": [{"charges": "+1/-1", "above_valence_band_eV": 0.62, "below_conduction_band_eV": 0.15}], "formation_energy_with_fermi_level_at_valence_band_top_eV": {"+1": 0.77, "-1": 2.01}, "formation_energy_with_fermi_level_in_mid_gap_eV": 1.16, "growth_for_these_energies": {"favours_the_defect": "most", "chemical_potentials_from_elements_at_0_K_eV": {"Zn": -1.22, "Cu": 0.0}, "in_equilibrium_with": ["the phases into which the crystal would decompose, in its place", "elemental Cu", "solid NaCu₅S₃ from our own calculations", "solid Na₃Cu₄S₄ from the Materials Project", "solid ZnS from the Materials Project"]}}, "ground_state": {"method": "r²SCAN", "program": "our DFT code", "energy_above_hull_meV_per_atom": 19, "magnetic_order": "none"}, "notes_on_the_results": {"notes": ["Charges from +1 to −1 were calculated, in a supercell of 54 atoms whose images lie 9.8 Å apart. There, at one mean-value k-point, away from Γ, VASP relaxed twelve defect structures with PBEsol, and then, with r²SCAN, the best at each charge that the defect held. A relaxation stops, often at its first step in the second functional, once it is predicted to gain under 4 meV more in the first or 8 meV in the second, and that gain is counted. One that runs out of steps may have up to 50 meV left. The size correction (after Kumagai and Oba) uses a static permittivity of 10.3 to 16.0 by axis, from our DFT code's perturbation theory with r²SCAN. That functional gives this crystal a direct gap of only 0.13 eV, so the permittivity is a rough one, from a coarse k-mesh that avoids the points of high symmetry. Of three sites it is on the one that is lowest at a charge of +1, by 0.10 and 0.14 eV in PBEsol. Its other charges were started only there, and on another site its levels may differ. Of the four sites that Cu has, only three were calculated.", "Aligned by the mean electrostatic potential, HSE06's valence-band top lies 0.61 eV below r²SCAN's, and its conduction-band bottom 0.03 eV above r²SCAN's, whose gap is 0.14 eV with the supercell's settings. Unless it is said below, a deep level stays put while those edges move, so its depth changes by that edge's shift.", "The level (+1/−1) is where those two charges cross, but the charge 0 may be stable between them, since not every starting structure settled in the search for a distortion that traps its electron. The charge of −1 may not be stable at all, since the state at a charge of 0 may lie lower.", "At a charge of +1, it has 3 S at 2.34 Å and 5 Cu at 2.63 to 2.83 Å, where Cu had 3 S at 2.30 to 2.33 Å and 5 Cu at 2.66 to 2.81 Å. At a charge of −1, it has 3 S at 2.42 Å and 5 Cu at 2.52 to 2.73 Å, where Cu had 3 S at 2.30 to 2.33 Å and 4 Cu at 2.66 to 2.72 Å.", "These energies put the crystal 19 meV per atom above its competing phases of other formulas, which is within the functional's error, so it is taken as level with them, which narrows the chemical potentials' range or fixes them.", "Not every starting structure settled in the search for a distortion that traps an electron at a charge of +1, so a lower state at a charge of 0 may have been missed.", "These further numbers aren't settled. By r²SCAN's own states, at +1, 0 and −1, (+1/0) lies 0.40 eV inside the conduction band. A carrier in a wide orbital is counted from its band edge there, and moves with it from r²SCAN to HSE06. The energy of so spread a hole depends on the cell. At its one k-point, the perfect crystal's highest filled level lies 0.12 eV below the valence-band top."], "on_the_method": {"known_error": "Twenty donors' levels were 0.15 eV from measured ones on average, but the seven deeper than 0.1 eV were 0.4 off and the worst 1.4; formation energies were 0.5 eV off for Schottky and Frenkel pairs, nearly all in halides, and a like calculation of neutral oxygen vacancies was 0.8 eV off."}}, "run_times": {"this_property": ["Our DFT code, r²SCAN single point (18 atoms, 36 k-points): 15 s on 4 vCPUs (AMD EPYC).", "Our DFT code, HSE06 single point, 2 runs (18 atoms, 60 k-points): 3.0 to 3.8 min each on 16 vCPUs (AMD EPYC).", "Our DFT code, HSE06 single point with band energies (18 atoms, 60 k-points, bands at 5 k-points): 6.9 min on 16 vCPUs (AMD EPYC).", "Our DFT code, r²SCAN single point with band energies (18 atoms, 60 k-points, bands at 4 k-points): 18 s on 4 vCPUs (AMD EPYC).", "Our DFT code, r²SCAN DFPT permittivity and Born charges with their ground state (18 atoms, 36 k-points): 5.8 min on 16 vCPUs (AMD EPYC).", "Our DFT code, r²SCAN DFPT Γ-point phonons with their ground state (18 atoms, 36 k-points): 30 min on 16 vCPUs (AMD EPYC).", "pydefect, finite-size charge corrections, 12 runs: 2 to 3 s each on 4 vCPUs, summing to 32 s.", "Its runs, timed or not, include those on the perfect crystal, and any on an element, but not those behind its hull of competing phases."]}}